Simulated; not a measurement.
{"formula": "C19H16O", "space_group": "Cc", "property": "electric field gradients and quadrupole couplings", "method": {"name": "r²SCAN+rVV10", "program": "dft", "known_error": "In our tests on 74 crystals, 83 quadrupole couplings of various elements lay typically 10% from the measured ones, and within 25% four times in five, though small ones can be far off."}, "notes": ["The gradients are for atoms at rest. Vzz is the tensor's principal value of largest size. A coupling is the size of eQVzz/h, for the isotope's tabulated quadrupole moment Q (Stone, IAEA, INDC(NDS)-0833, 2021). A site's number counts its element's sites in the structure's order.", "Our tests had no ²H. Where water or a CH₃, NH₃ or NH₄ group turns, a measured coupling is an average, and can be far smaller.", "The remaining notes are on the crystal's structure and ground state.", "In a crystal of molecules, the gap in r²SCAN+rVV10 was typically 35 to 45% narrower than by G₀W₀ in our tests."], "caution": "Some of these results are doubtful; see the notes after them.", "values": {"sites": {"C1": {"Vzz_1e21_V_per_m2": 2.32, "asymmetry": 0.36}, "C2": {"Vzz_1e21_V_per_m2": 0.86, "asymmetry": 0.88}, "C3": {"Vzz_1e21_V_per_m2": 2.82, "asymmetry": 0.39}, "C4": {"Vzz_1e21_V_per_m2": 2.92, "asymmetry": 0.12}, "C5": {"Vzz_1e21_V_per_m2": 2.78, "asymmetry": 0.19}, "C6": {"Vzz_1e21_V_per_m2": 2.99, "asymmetry": 0.16}, "C7": {"Vzz_1e21_V_per_m2": 3.04, "asymmetry": 0.12}, "C8": {"Vzz_1e21_V_per_m2": 2.8, "asymmetry": 0.19}, "C9": {"Vzz_1e21_V_per_m2": 3.04, "asymmetry": 0.12}, "C10": {"Vzz_1e21_V_per_m2": 3.11, "asymmetry": 0.11}, "C11": {"Vzz_1e21_V_per_m2": 3.13, "asymmetry": 0.08}, "C12": {"Vzz_1e21_V_per_m2": 2.9, "asymmetry": 0.15}, "C13": {"Vzz_1e21_V_per_m2": 3.01, "asymmetry": 0.17}, "C14": {"Vzz_1e21_V_per_m2": 2.81, "asymmetry": 0.25}, "C15": {"Vzz_1e21_V_per_m2": 3.03, "asymmetry": 0.38}, "C16": {"Vzz_1e21_V_per_m2": 0.47, "asymmetry": 0.43}, "C17": {"Vzz_1e21_V_per_m2": 2.35, "asymmetry": 0.64}, "C18": {"Vzz_1e21_V_per_m2": 4.65, "asymmetry": 0.11}, "C19": {"Vzz_1e21_V_per_m2": 4.3, "asymmetry": 0.3}, "H1": {"Vzz_1e21_V_per_m2": 2.64, "asymmetry": 0.05, "isotope": "2H", "quadrupole_coupling_size_MHz": 0.182, "highest_NQR_line_MHz": 0.139}, "H2": {"Vzz_1e21_V_per_m2": 2.94, "asymmetry": 0.04, "isotope": "2H", "quadrupole_coupling_size_MHz": 0.203, "highest_NQR_line_MHz": 0.154}, "H3": {"Vzz_1e21_V_per_m2": 2.82, "asymmetry": 0.07, "isotope": "2H", "quadrupole_coupling_size_MHz": 0.195, "highest_NQR_line_MHz": 0.149}, "H4": {"Vzz_1e21_V_per_m2": 2.85, "asymmetry": 0.06, "isotope": "2H", "quadrupole_coupling_size_MHz": 0.197, "highest_NQR_line_MHz": 0.151}, "H5": {"Vzz_1e21_V_per_m2": 2.85, "asymmetry": 0.06, "isotope": "2H", "quadrupole_coupling_size_MHz": 0.197, "highest_NQR_line_MHz": 0.15}, "H6": {"Vzz_1e21_V_per_m2": 2.9, "asymmetry": 0.06, "isotope": "2H", "quadrupole_coupling_size_MHz": 0.2, "highest_NQR_line_MHz": 0.153}, "H7": {"Vzz_1e21_V_per_m2": 2.87, "asymmetry": 0.06, "isotope": "2H", "quadrupole_coupling_size_MHz": 0.198, "highest_NQR_line_MHz": 0.152}, "H8": {"Vzz_1e21_V_per_m2": 2.87, "asymmetry": 0.06, "isotope": "2H", "quadrupole_coupling_size_MHz": 0.198, "highest_NQR_line_MHz": 0.152}, "H9": {"Vzz_1e21_V_per_m2": 2.89, "asymmetry": 0.06, "isotope": "2H", "quadrupole_coupling_size_MHz": 0.2, "highest_NQR_line_MHz": 0.153}, "H10": {"Vzz_1e21_V_per_m2": 2.86, "asymmetry": 0.06, "isotope": "2H", "quadrupole_coupling_size_MHz": 0.198, "highest_NQR_line_MHz": 0.151}, "H11": {"Vzz_1e21_V_per_m2": 2.91, "asymmetry": 0.07, "isotope": "2H", "quadrupole_coupling_size_MHz": 0.201, "highest_NQR_line_MHz": 0.154}, "H12": {"Vzz_1e21_V_per_m2": 2.84, "asymmetry": 0.07, "isotope": "2H", "quadrupole_coupling_size_MHz": 0.196, "highest_NQR_line_MHz": 0.151}, "H13": {"Vzz_1e21_V_per_m2": 2.77, "asymmetry": 0.02, "isotope": "2H", "quadrupole_coupling_size_MHz": 0.191, "highest_NQR_line_MHz": 0.144}, "H14": {"Vzz_1e21_V_per_m2": 2.74, "asymmetry": 0.03, "isotope": "2H", "quadrupole_coupling_size_MHz": 0.19, "highest_NQR_line_MHz": 0.143}, "H15": {"Vzz_1e21_V_per_m2": 2.65, "asymmetry": 0.09, "isotope": "2H", "quadrupole_coupling_size_MHz": 0.183, "highest_NQR_line_MHz": 0.141}, "H16": {"Vzz_1e21_V_per_m2": 2.67, "asymmetry": 0.07, "isotope": "2H", "quadrupole_coupling_size_MHz": 0.184, "highest_NQR_line_MHz": 0.142}, "O": {"Vzz_1e21_V_per_m2": -16.6, "asymmetry": 0.15, "Vzz_axis": "along a", "isotope": "17O", "quadrupole_coupling_size_MHz": 10.3, "highest_NQR_line_MHz": 3.07}}}, "structure": {"cell": {"a": 26.616, "b": 7.493, "c": 6.959, "beta": 103.32}, "sites": [["C", "4a", 0, 0.0735, 0], ["C", "4a", 0.0125, 0.2657, 0.5202], ["C", "4a", 0.0676, 0.2517, 0.5027], ["C", "4a", 0.0831, 0.3379, 0.3481], ["C", "4a", 0.1045, 0.1585, 0.6418], ["C", "4a", 0.1343, 0.3325, 0.3326], ["C", "4a", 0.1555, 0.1516, 0.6256], ["C", "4a", 0.1707, 0.239, 0.4717], ["C", "4a", 0.2454, 0.2029, 0.0815], ["C", "4a", 0.2588, 0.3467, 0.9766], ["C", "4a", 0.2826, 0.0757, 0.1611], ["C", "4a", 0.309, 0.3663, 0.9549], ["C", "4a", 0.3326, 0.0931, 0.1368], ["C", "4a", 0.3471, 0.2403, 0.0364], ["C", "4a", 0.4009, 0.2534, 0.0254], ["C", "4a", 0.4102, 0.4057, 0.5013], ["C", "4a", 0.4278, 0.4035, 0.0096], ["C", "4a", 0.4589, 0.2999, 0.5018], ["C", "4a", 0.4825, 0.4037, 0.0077], ["H", "4a", 0.011, 0.3279, 0.662], ["H", "4a", 0.039, 0.1131, -0.0006], ["H", "4a", 0.0545, 0.409, 0.2383], ["H", "4a", 0.0935, 0.0902, 0.7636], ["H", "4a", 0.1453, 0.4021, 0.2116], ["H", "4a", 0.1835, 0.0792, 0.7355], ["H", "4a", 0.2107, 0.2338, 0.4612], ["H", "4a", 0.2061, 0.1883, 0.0969], ["H", "4a", 0.2296, 0.4432, 0.9096], ["H", "4a", 0.2726, -0.038, 0.2412], ["H", "4a", 0.318, 0.4775, 0.8696], ["H", "4a", 0.3617, -0.0059, 0.1982], ["H", "4a", 0.3816, 0.3718, 0.3668], ["H", "4a", 0.3936, 0.3672, 0.6252], ["H", "4a", 0.4217, 0.1272, 0.0424], ["H", "4a", 0.4916, 0.1408, 0.9099], ["O", "4a", 0.4619, 0.1368, 0.5042]], "relaxed_in": "r²SCAN+rVV10", "starting_structure": "a measured one from the Crystallography Open Database"}, "ground_state": {"method": "r²SCAN+rVV10", "program": "dft", "energy_above_hull_meV_per_atom": 174, "magnetic_order": "none"}, "notes_on_the_results": {"notes": ["Among the atoms of O, Vzz lies along 2 different directions.", "By Löwdin's projections, O's p orbital along the axis of Vzz holds 1.85 electrons, and the two across it 1.46 each on average. These counts move charge from anions to cations, so they compare only between sites with like neighbours, and to about 0.03 electron. In our tests such counts followed large changes of a gradient, but not always those of about 10%.", "Where the asymmetry is near 1, Vzz's sign and axis say little.", "The remaining notes are on the crystal's structure and ground state.", "Its volume ends 7% smaller than in the measured structure from which it began. The calculation leaves out thermal and zero-point expansion."]}, "run_times": {"this_property": ["r²SCAN+rVV10 single point with electric field gradients (72 atoms, 64 k-points): 46 s on 16 vCPUs (Intel Xeon).", "r²SCAN+rVV10 single point (72 atoms, 64 k-points): 43 s on 16 vCPUs (AMD EPYC).", "Together these used 24 vCPU-minutes."]}}